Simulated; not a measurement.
{"formula": "KSrY(BO3)2", "space_group": "P2_1/m", "property": "effective masses", "method": {"name": "r²SCAN without spin–orbit coupling or phonons, as the bare bands' conductivity masses, averaged over each edge's carriers at 300 K", "program": "The DFT code and BoltzTraP2 26.3.1", "known_error": "In our tests against HSE06 with spin–orbit coupling, r²SCAN's mean masses were 8% off for the electrons of 12 semiconductors and 13% off for the holes of nine, which were mostly too light."}, "notes": ["A carrier's mass is the harmonic mean over directions.", "The distance to the next band is the least at one k-point, among the states within 0.1 eV of the edge.", "The remaining notes are on the crystal's structure and ground state.", "The gap in r²SCAN is typically 20 to 30% too narrow, by our tests."], "structure": {"cell": {"a": 6.575, "b": 5.367, "c": 8.527, "beta": 105.33}, "sites": [["K", "2e", 0.1642, 0.25, 0.0271], ["Sr", "2e", 0.3225, 0.25, 0.4547], ["Y", "2e", 0.7388, 0.25, 0.2446], ["B", "2e", 0.5783, 0.25, 0.8243], ["B", "2e", 0.9154, 0.25, 0.6484], ["O", "2e", 0.7037, 0.25, 0.9808], ["O", "2e", 0.744, 0.25, 0.5136], ["O", "4f", 0.0012, 0.526, 0.2867], ["O", "4f", 0.4877, 0.5292, 0.257]], "relaxed_in": "r²SCAN", "starting_structure": "a calculated one from the Open Quantum Materials Database"}, "values": {"electron_mass_mₑ": 0.55, "electron_masses_by_direction_mₑ": {"at 14° from [10−1]": 0.44, "along b": 0.62, "along [101]": 0.62}, "electron_density_of_states_mass_mₑ": 0.54, "effective_density_of_conduction_states_at_300_K_per_cm3": 1e+19, "conduction_bottom_at": "Γ", "distance_to_the_next_conduction_band_eV": 0.88, "hole_mass_mₑ": 1.8, "hole_masses_by_direction_mₑ": {"along b": 1.2, "along [101]": 1.4, "at 14° from [10−1]": 6.3}, "hole_density_of_states_mass_mₑ": 2.1, "effective_density_of_valence_states_at_300_K_per_cm3": 7.6e+19, "valence_top_at": "Γ", "distance_to_the_next_valence_band_eV": 0.14}, "ground_state": {"method": "r²SCAN", "program": "dft", "energy_above_hull_meV_per_atom": 0, "magnetic_order": "none"}, "run_times": {"this_property": ["r²SCAN single point with band energies, 5 runs (22 atoms, 36 k-points): from 9 s (bands at 63 k-points) to 26 s (bands at 182 k-points) on 16 vCPUs (Intel Xeon), summing to 95 s.", "BoltzTraP2, band interpolation and Boltzmann transport (22 atoms, 3 bands, 433 irreducible k-points): 4 s on 4 vCPUs (AMD EPYC).", "Together these used 26 vCPU-minutes."]}}